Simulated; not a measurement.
{"formula": "LaSc3Fe", "space_group": "Pm-3m", "property": "Bader charges", "method": {"name": "r²SCAN, with Bader's analysis of the density", "program": "our DFT code", "known_error": "In our tests on over 100 crystals, our DFT code's and VASP's mean charges of an element differed by 0.01 e in the median, and by about 0.3 e at most, in perchlorates, where our DFT code's match a calculation with all the electrons."}, "notes": ["A Bader charge is not an oxidation state: in a salt it's usually smaller, and in an alloy it also counts how the atoms share the space.", "Our own script averages the atoms' charges, and gives any maximum of the density on a bond between two like atoms of a non-metal or metalloid to those atoms.", "Electrons between the atoms, as in an electride, count as an atom's unless the density has a maximum there.", "The remaining notes are on the crystal's structure and ground state.", "r²SCAN puts the magnetic metals Cr, Fe and Co too low in energy beside many of their compounds, so one that has been made can seem unstable, most of all where that element is among its competing phases.", "r²SCAN can give a metal moments that are too large, or that the real one lacks, and can choose the wrong order."], "structure": {"cell": {"a": 4.983}, "sites": [["La", "1a", 0, 0, 0], ["Sc", "3c", 0, 0.5, 0.5], ["Fe", "1b", 0.5, 0.5, 0.5]], "relaxed_in": "r²SCAN", "starting_structure": "a calculated one from the Alexandria database"}, "values": {"mean_charges_e": {"La": 0.6, "Sc": 1.05, "Fe": -3.75}, "mean_basin_volumes_Å3": {"La": 32.1, "Sc": 16.6, "Fe": 41.9}}, "ground_state": {"method": "r²SCAN", "program": "our DFT code", "energy_above_hull_meV_per_atom": 127, "magnetic_order": "antiferromagnetic"}, "run_times": {"this_property": ["Our DFT code, r²SCAN single point with Bader charges (10 atoms, 432 k-points, spin-polarised): 51 s on 16 vCPUs (AMD EPYC)."]}}